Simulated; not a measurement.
{"formula": "SrPd2Ge2", "space_group": "I4/mmm", "property": "surface energy and work function", "of": {"face": "(1 0 1)", "terminations": ["Sr, with Pd at 1.01 Å beneath it as cut", "Pd, with Ge at 0.49 Å beneath it as cut"]}, "method": {"name": "r²SCAN on a slab", "program": "dft", "known_error": "In our r²SCAN tests, work functions were 0.2 eV too low on average and up to 0.7 (37 faces of 16 crystals), and five elements' mean surface energies within 21% of measurement; compounds' are untested."}, "notes": ["The surface stress is rough: in our test on one face of a metal, it went from 0.8 to 1.9 N/m with the mesh and the thickness.", "The cut breaks 16.3 Sr–Ge (3.39 Å), 16.3 Sr–Pd (3.38 Å), 8.1 Pd–Ge (2.52 Å) and 8.1 Pd–Pd (3.12 Å) bonds per nm², for the two new faces together.", "The slab's two sides differ, so its energy and stress are their means, and any pair of numbers is in the order of the terminations.", "The slab is bare and stoichiometric. A learned potential (PET-OMat) chose its cut and starting positions, from which r²SCAN relaxed it, with its middle held. A reconstruction may have been missed, and no other thickness was tried."], "structure": {"cell": {"a": 4.41, "c": 10.233}, "sites": [["Sr", "2a", 0, 0, 0], ["Pd", "4d", 0, 0.5, 0.25], ["Ge", "4e", 0, 0, 0.3702]], "relaxed_in": "r²SCAN", "starting_structure": "a calculated one from the Materials Project", "slab": {"atoms": 20, "thickness_A": 16.2, "surface_cell": {"a": 4.41, "b": 5.99, "gamma": 111.6}}}, "values": {"mean_surface_energy_J_per_m2": 1.05, "work_function_eV": [2.04, 4.81], "mean_tensile_surface_stress_averaged_over_directions_N_per_m": 0.8, "outer_atoms_move_out_from_slab_middle_A": [{"Sr": -0.2}, {"Pd": -0.4}]}, "ground_state": {"method": "r²SCAN", "program": "dft", "energy_above_hull_meV_per_atom": 0, "magnetic_order": "none"}, "notes_on_the_results": {"notes": ["Another cut of this face gives 0.99 J/m²."]}, "run_times": {"this_property": ["The learned potential PET-OMat, first guess at the structure, which DFT may not use (5 atoms): 17 s on 4 vCPUs (Intel Xeon).", "The learned potential PET-OMat, screening and relaxations of candidate slabs, 3 runs (at most 112 atoms): from 36 s (1 face) to 3.0 min (12 faces) on 16 vCPUs (AMD EPYC), summing to 4.3 min.", "r²SCAN relaxation in a fixed cell, 5 runs (cell with vacuum): from 20 s (15 atoms, 81 k-points, 4 steps) to 87 s (40 atoms, 35 k-points, 4 steps) on 16 vCPUs (AMD EPYC), summing to 5.0 min.", "r²SCAN single point, 6 runs: from 23 s (10 atoms, 1,053 k-points) to 2.0 min (40 atoms, 70 k-points, cell with vacuum) on 16 vCPUs (AMD EPYC), summing to 6.2 min.", "r²SCAN single point, 4 runs: from 23 s (5 atoms, 13×13×13 k-mesh) to 96 s (5 atoms, 2,275 k-points) on 4 vCPUs (AMD EPYC), summing to 4.1 min.", "Together these used 4.4 vCPU-hours.", "These runs were for 5 cuts of its faces together."]}}